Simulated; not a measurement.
{"formula": "Li2V2O5F2", "space_group": "Cc", "property": "refractive index and optical absorption", "method": {"name": "r²SCAN by independent particles, moved to HSE06's gap, without excitons, local fields, phonons or spin–orbit coupling", "program": "dft", "known_error": "In our tests on 54 crystals with direct gaps over 1.2 eV, it missed the refractive index measured below the gap by 3% on average, while Abbe numbers were about a quarter too high, and absorption near the edge was often only half the measured."}, "notes": ["The onsets share the error of HSE06's gap. In our tests on 25 oxides of early transition metals to which it gave 2 to 4 eV, HSE06 missed the measured gap, mostly an edge of absorption, by 0.4 eV on average, and was usually too wide.", "Coordinates of k are in the reciprocal axes of the conventional cell.", "The remaining notes are on the crystal's structure and ground state.", "In our tests on thirteen oxides of pentavalent V, the gap in r²SCAN was from 13% narrower than the measured one to 30% wider, and more often wider."], "caution": "The crystal's structure or ground state is in some doubt; see the notes after the results.", "values": {"refractive_index_at_long_wavelengths": 2.1, "electronic_permittivity": 4.42, "refractive_index_at_589_nm": 2.22, "refractive_index_at_589_nm_by_polarisation": {"at 59° from a": 2.11, "along b": 2.19, "at 27° from c": 2.35}, "birefringence_at_long_wavelengths": 0.208, "birefringence_at_589_nm": 0.242, "abbe_number": 12, "onset_of_direct_absorption_at_1_per_μm_eV": 3.54, "onset_above_band_gap_eV": 0.01, "onset_of_direct_absorption_at_10_per_μm_eV": 3.6, "direct_absorption_at_589_nm_per_μm": 0, "efficiency_of_an_ideal_solar_cell_0.5_μm_thick_by_direct_absorption_percent": 1.1}, "structure": {"cell": {"a": 12.259, "b": 7.098, "c": 6.745, "beta": 122}, "sites": [["Li", "4a", 0, 0.0051, 0], ["Li", "4a", 0.0906, 0.2835, 0.3402], ["V", "4a", 0.1548, 0.2863, 0.9227], ["V", "4a", 0.3739, 0.0065, 0.3731], ["O", "4a", 0.035, 0.2952, 0.9764], ["O", "4a", 0.2054, 0.5013, 0.4499], ["O", "4a", 0.2744, 0.1864, 0.2153], ["O", "4a", 0.2724, 0.1656, 0.8327], ["O", "4a", 0.4211, 0.0674, 0.6702], ["F", "4a", 0.039, 0.2872, 0.5839], ["F", "4a", 0.069, 0.0237, 0.3167]], "relaxed_in": "r²SCAN", "starting_structure": "a calculated one from the Materials Project"}, "ground_state": {"method": "r²SCAN", "program": "dft", "energy_above_hull_meV_per_atom": 72, "magnetic_order": "none"}, "notes_on_the_results": {"notes": ["Every transition is moved up by 1.06 eV, which makes the least direct gap 3.54 eV, as in HSE06. That is also its band gap, to within 0.02 eV.", "The transition across r²SCAN's least direct gap, at a point near k = (0.29, 0.02, −0.56), is weak: its Kane energy 2|p|²/m is 0.58 eV, as a mean over polarisations. The first transition at that point whose mean Kane energy is 1 eV or more lies 3.04 eV higher. But absorption is strong just above that gap, so the transition across the least direct gap doesn't describe the edge.", "The polarisations' onsets lie close together: their spread, from where one reaches 1 per μm to where all do, is 0.05 eV.", "Up to 11 eV, the mean ε₂, smoothed by 0.1 eV, has peaks of 6.8 at 4.8 eV and 3.9 at 8.8 eV.", "The remaining notes are on the crystal's structure and ground state.", "Learned potentials relaxed some other structures of this formula and put them higher, and DFT didn't calculate them, so one may still be lower."]}, "run_times": {"this_property": ["HSE06 single point with band energies (22 atoms, 48 k-points, bands at 6 k-points): 45 s on 16 vCPUs (Intel Xeon).", "r²SCAN single point with independent-particle optics (22 atoms, 72 k-points, 36-point k-mesh for the optics, 154 bands, k·p interpolation between the k-points): 98 s on 4 vCPUs (Intel Xeon).", "r²SCAN single point with independent-particle optics (22 atoms, 72 k-points, 1 k-point for the optics, 50 empty bands): 64 s on 4 vCPUs (Intel Xeon).", "Together these used 23 vCPU-minutes."]}}